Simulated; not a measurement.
{"formula": "NaTiP2O7", "space_group": "P2_1/c", "property": "band gap and magnetic moments under pressure", "method": {"name": "r²SCAN+U (U = 1.4 eV on Ti), from cells of slightly less and more volume with the shape and atoms relaxed, at 0 K", "program": "dft", "known_error": "In our tests of r²SCAN on nine mostly stiff crystals without moments, the gap's dE/d ln V was on average 1.0 eV from the measured one and its dE/dP 7 meV per GPa, though a soft crystal's error per GPa can be many times that, and those tests say nothing of a magnet's slopes."}, "notes": ["The remaining notes are on the crystal's structure and ground state.", "r²SCAN+U can choose the wrong magnetic order, or give one to a crystal that really has none.", "A U can give moments to a compound with one d electron that really has none, as it does the metal SrVO₃, and VO₂, whose ions really pair."], "caution": "Some of these results are doubtful; see the notes after them.", "values": {"gap_slope_with_pressure_meV_per_GPa": 7.3, "gap_slope_with_log_volume_eV": -0.47, "least_direct_gap_slope_with_log_volume_eV": -0.83, "log_moment_slope_with_log_volume": 0.01, "hydrostatic_bulk_modulus_GPa": 65.2}, "structure": {"cell": {"a": 8.714, "b": 5.255, "c": 13.383, "beta": 116.99}, "sites": [["Na", "4e", 0.0528, 0.2266, 0.1904], ["Ti", "4e", 0.2373, 0.2344, 0.971], ["P", "4e", 0.1848, 0.7186, 0.1153], ["P", "4e", 0.3308, 0.7454, 0.3538], ["O", "4e", 0.0223, 0.7221, 0.6282], ["O", "4e", 0.1922, 0.0618, 0.5903], ["O", "4e", 0.2088, 0.606, 0.5349], ["O", "4e", 0.2217, 0.5391, 0.8631], ["O", "4e", 0.2449, 0.0119, 0.8446], ["O", "4e", 0.3399, 0.7186, 0.737], ["O", "4e", 0.4844, 0.2429, 0.5571]], "relaxed_in": "r²SCAN+U (U = 1.4 eV on Ti)", "starting_structure": "a calculated one from the Materials Project"}, "ground_state": {"method": "r²SCAN+U", "program": "dft", "energy_above_hull_meV_per_atom": 0, "band_gap_eV": 1.95, "magnetic_order": "ferromagnetic", "kind_of_order_is_decided_in_this_method": false}, "notes_on_the_results": {"notes": ["With 2% less and more volume (steps of 0.02 in ln V), and the shape and atoms relaxed, in the same magnetic order, the pressure changes by +1.34 and −1.27 GPa, which is a bulk modulus of 65.2 GPa. Each 1% of volume changes a by 0.49%, b by 0.31% and c by 0.27%, and the angles too.", "The r²SCAN+U gap changes by +9 meV when squeezed and by −10 meV when stretched, so dE/d ln V is −0.47 eV and dE/dP is 7.3 meV per GPa.", "The least direct gap changes by +16 meV when squeezed and by −17 meV when stretched, so its dE/d ln V is −0.83 eV and its dE/dP is 12.8 meV per GPa.", "The integral of the spin density's size, which is 0.10 μB per atom, changes by −0.02% when squeezed and by +0.02% when stretched, so d ln m/d ln V is 0.01. The net moment doesn't change.", "A slope of under 1 eV in the volume is within the method's error, so even its sign is unsure.", "The remaining notes are on the crystal's structure and ground state.", "The magnetic order is undecided, since the lowest states are too close to rank with confidence."]}, "run_times": {"this_property": ["r²SCAN+U relaxation in a fixed cell, 9 runs (44 atoms, 72 k-points, spin-polarised): from 78 s (6 steps) to 8.4 min (7 steps) on 16 vCPUs, summing to 34 min.", "r²SCAN+U single point with band energies, 3 runs (44 atoms, 72 k-points, bands at 35 k-points, spin-polarised): 98 s to 1.8 min each on 16 vCPUs (Intel Xeon), summing to 5.0 min.", "Together these used 10 vCPU-hours."]}}